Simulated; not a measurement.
{"formula": "SrCuInP2", "space_group": "C2/m", "property": "relaxed structure and formation energy", "method": {"name": "r²SCAN", "program": "dft", "known_error": "On compounds other than oxides and halides in our tests, it missed measured formation enthalpies by 0.06 eV per atom and volumes by 1.6% on average. Its competing phases and elements may have used any of our builds. Put on one zero, their energies agreed within 0.13 meV per atom in nine of ten, but about one magnetic run in fifty ended in another state."}, "notes": ["A learned potential took the relaxation's first steps, and DFT finished it. No distortion of lower symmetry was looked for, except any that an order of spins or orbitals brings, so the crystal may be unstable against one.", "The hull is built from a list of measured and predicted phases of these elements, in the same method. Most of those were relaxed by a learned potential and then loosely by DFT, which in a few left the potential's cell as it was.", "In our tests the cohesive energies of 22 transition metals missed by 0.4 eV per atom on average, and a compound carries its elements' errors in proportion.", "A label such as P1 counts that element's sites, in the structure's order.", "Our list of phases has no other structure of this formula, so none was compared."], "caution": "Some of these results are doubtful; see the notes after them.", "values": {"formation_energy_eV_per_atom": -0.634, "energy_above_hull_meV_per_atom": 92, "cohesive_energy_eV_per_atom": 3.61, "band_gap_eV": 0.5, "gap_is_direct": false, "least_direct_gap_eV": 0.83, "density_g_per_cm3": 4.5, "volume_Å3_per_atom": 24.23, "magnetic_order": "none", "dimensions_of_bonding": 3, "is_polar": false, "nearest_neighbours_Å": {"Cu–P": 2.33, "In–P": 2.5, "Sr–P": 3.05}, "neighbours": {"Sr": "6 P (3 at 3.05, 2 at 3.22 and 1 at 3.24 Å) [SrP₆ octahedron, angles 77 to 112°]", "Cu": "3 P (2 at 2.33 and 1 at 2.35 Å) and 2 In at 2.95 Å [CuP₃ trigonal plane]", "In": "3 P (1 at 2.50 and 2 at 2.54 Å) and 2 Cu at 2.95 Å [InP₃ trigonal plane; 1 more P at 3.13 Å]", "P1": "1 Cu at 2.35 Å, 2 In at 2.54 Å and 3 Sr (1 at 3.05 and 2 at 3.22 Å)", "P2": "2 Cu at 2.33 Å, 1 In at 2.50 Å and 3 Sr (2 at 3.05 and 1 at 3.24 Å)"}, "shortest_distances_of_other_pairs_Å": {"Sr–Cu": 3.26, "Cu–Cu": 3.56, "Sr–In": 3.63, "In–In": 3.71}, "lowest_mixture_of_other_formulas": [{"formula": "SrCuP", "space_group": "P6_3/mmc", "share_of_atoms": 0.6, "formation_energy_eV_per_atom": -0.958, "structure_is_from": "the Materials Project"}, {"formula": "InP", "space_group": "F-43m", "share_of_atoms": 0.4, "formation_energy_eV_per_atom": -0.378, "structure_is_from": "the Materials Project"}], "energy_above_that_mixture_meV_per_atom": 92}, "structure": {"cell": {"a": 15.069, "b": 4.085, "c": 8.102, "beta": 103.67}, "sites": [["Sr", "4i", 0.2164, 0, 0.2324], ["Cu", "4i", 0.1216, 0, 0.5548], ["In", "4i", 0.4607, 0, 0.2651], ["P", "4i", 0.1346, 0, 0.8498], ["P", "4i", 0.3748, 0, 0.5817]], "relaxed_in": "r²SCAN", "before_relaxation": {"source": "a calculated one from the Alexandria database", "space_group": "C2/m", "cell": {"a": 15.181, "b": 4.111, "c": 8.169, "beta": 104.36}, "sites": [["Sr", "4i", 0.2158, 0, 0.232], ["Cu", "4i", 0.1228, 0, 0.5529], ["In", "4i", 0.4601, 0, 0.2656], ["P", "4i", 0.1368, 0, 0.8488], ["P", "4i", 0.3738, 0, 0.584]]}}, "notes_on_the_results": {"notes": ["With a gap as narrow as this crystal's, r²SCAN can put the wrong valley lowest, as it does in Ge.", "Through its 6 P, Sr shares edges with 6 Sr, 3 Cu and 1 In, and corners with 3 Cu and 7 In. Through its 3 P, Cu shares edges with 3 Sr, and corners with 3 Sr, 2 Cu (Cu–P–Cu 123°) and 4 In. Through its 3 P, In shares an edge with 1 Sr, and corners with 7 Sr, 4 Cu and 2 In (In–P–In 107°).", "The formation energy is relative to fcc Sr (ferromagnetic in r²SCAN, unlike the real metal; the moments lower that metal by about 8 meV per Sr atom), fcc Cu, tetragonal In and black P (measured enthalpies usually start from red P or else from white P, which lies higher).", "No moments survive from a start with parallel spins.", "The band gap is indirect, from Γ to the zone-boundary point k = (1, 0, 0). The least direct gap lies at Γ. Here k is in the reciprocal axes of the conventional cell.", "At its size, the gap in r²SCAN is typically 20 to 40% too narrow, by our tests, and can be under half the real one."]}, "run_times": {"relaxation_and_ground_state": ["The learned potential PET-MAD, first guess at the structure, which DFT may not use (10 atoms): 16 s on 4 vCPUs (AMD EPYC).", "r²SCAN single point, 3 runs (10 atoms): from 12 s (36 k-points, spin-polarised) to 20 s (192 k-points) on 4 vCPUs (AMD EPYC), summing to 49 s.", "r²SCAN relaxation (10 atoms, 80 k-points, 6 steps): 10 s on 16 vCPUs (AMD EPYC).", "r²SCAN single point with band energies (10 atoms, 96 k-points, bands at 168 k-points): 12 s on 16 vCPUs (AMD EPYC).", "r²SCAN single point with band energies (10 atoms, 96 k-points, bands at 10 k-points): 13 s on 4 vCPUs (AMD EPYC).", "Together these used 11 vCPU-minutes."]}}